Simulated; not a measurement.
{"formula": "Y", "space_group": "P6_3/mmc", "property": "Raman spectrum", "method": {"name": "harmonic modes at Γ, from force constants by displacements in r²SCAN", "program": "The DFT code, with our own scripts for the modes and their symmetries", "known_error": "In our tests on 8 metals, half of 23 measured Raman lines were met within 2.1%, but three were 13 to 15% off."}, "notes": ["The lines' areas aren't calculated.", "Scattering by magnons is left out.", "The k-points can move a metal's low modes far: in our tests a denser mesh raised one by half in one metal, and made a large imaginary one real in another.", "The remaining notes are on the crystal's structure and ground state.", "r²SCAN can give a metal moments that are too large, or that the real one lacks, and can choose the wrong order."], "caution": "Some of these results are doubtful; see the notes after them.", "structure": {"cell": {"a": 3.641, "c": 5.879}, "sites": [["Y", "2c", "1/3", "2/3", 0.25]], "relaxed_in": "r²SCAN", "starting_structure": "a measured one from the Crystallography Open Database"}, "values": {"lines_allowed_by_symmetry": 1, "strongest_line_cm-1": 95, "strongest_line_percent_of_area": null, "strongest_line_efficiency_1e-9_per_cm_per_sr": null, "total_efficiency_1e-9_per_cm_per_sr": null, "lines": [{"frequency_cm-1": 95, "symmetry": "E2g"}], "optical_modes_by_where_symmetry_allows_them": {"Raman": "E2g", "neither Raman nor infrared": "B1g"}}, "ground_state": {"method": "r²SCAN", "program": "dft", "energy_above_hull_meV_per_atom": 0, "magnetic_order": "ferromagnetic"}, "notes_on_the_results": {"notes": ["In r²SCAN the crystal has no gap, so any laser would be in resonance.", "A separate calculation of its harmonic spectrum, by frozen waves, found no imaginary mode at its own wavevectors.", "The remaining notes are on the crystal's structure and ground state.", "Learned potentials relaxed some other structures of this formula and put them higher, and DFT didn't calculate them, so one may still be lower."]}, "run_times": {"this_property": ["r²SCAN finite-difference Γ-point phonons with their ground state (2 atoms, 3,564 k-points, spin-polarised): 50 s on 16 vCPUs (AMD EPYC)."]}}